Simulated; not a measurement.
{"formula": "Rh4ZnB3", "space_group": "Pmmm", "property": "orbital make-up of the electronic states", "method": {"name": "r²SCAN, with Löwdin's projections of the states", "program": "our DFT code", "known_error": "In our tests on 61 crystals, our DFT code and VASP agreed within 0.05 eV on a centre and 1 point on a share nine times in ten, but another choice of orbitals often changes a share by 10 to 60% of itself, and typically moves a centre by 0.1 eV, or by 0.3 for an early metal's d and 0.7 for a metal's p."}, "notes": ["Our DFT code projects the states on free atoms' orbitals, made orthogonal by Löwdin's method, and our own script averages over energy, so counts and shares are approximate.", "A shell's centre is the mean energy of the middle 80% of its filled states, over all its element's atoms, and its marks are the means around their 10% and 90% points. Its count includes its share of the bonds, so a formally empty shell has one too.", "In our tests against measurement (in arXiv:1505.05245 and arXiv:2007.11150), r²SCAN put the d states of Zn and Cd 1.6 to 3.2 eV too high.", "Energies are from the Fermi level, and states are counted down to −12 eV, or −17 for Zn 3d and B 2p. A shell may have gaps between its marks, so its centre is a mean and needn't be a level. Weight in a distant band can pull a mark far out, and the centre too.", "Densities of states are of both spins, and are converged to about 5%, except beside narrow peaks and in dips. Those at the Fermi level are averaged over about 0.1 eV, so beside a steep edge they take in its tail.", "The rest of the states lies in shells that aren't named, such as most elements' outer s, or in no orbital, as between the atoms. Most metals' empty p shells aren't projected on, so their neighbours' counts and shares take in part of that weight."], "structure": {"cell": {"a": 2.78, "b": 2.818, "c": 22.712}, "sites": [["Rh", "2q", 0, 0, 0.3076], ["Rh", "2r", 0, 0.5, 0.4183], ["Rh", "2s", 0.5, 0, 0.196], ["Rh", "2t", 0.5, 0.5, 0.0833], ["Zn", "1a", 0, 0, 0], ["Zn", "1d", 0.5, 0, 0.5], ["B", "2q", 0, 0, 0.1207], ["B", "2r", 0, 0.5, 0.2399], ["B", "2s", 0.5, 0, 0.3778]], "relaxed_in": "r²SCAN", "starting_structure": "a calculated one, made by putting other elements into a structure from the Materials Project or the Crystallography Open Database and relaxing it with the learned potential PET-OMat"}, "values": {"filled_shells": {"Rh 4d": {"electrons_per_atom": 8.2, "centre_eV": -3.47, "lower_mark_eV": -6.8, "upper_mark_eV": -1.1}, "Zn 3d": {"electrons_per_atom": 10.0, "centre_eV": -7.52, "lower_mark_eV": -7.9, "upper_mark_eV": -6.7}, "B 2p": {"electrons_per_atom": 2.3, "centre_eV": -4.71, "lower_mark_eV": -7.6, "upper_mark_eV": -1.7}}, "states_at_the_fermi_level_per_eV_per_atom": 0.27, "mean_states_per_eV_per_atom_in_ranges_from_the_fermi_level": {"−1.5 to 0 eV": 0.52, "−0.3 to 0 eV": 0.3, "0 to 0.3 eV": 0.25, "0 to 1.5 eV": 0.28}, "shares_at_the_fermi_level_percent": {"Rh 4d": 67, "B 2p": 20, "the rest": 13}, "states_at_the_fermi_level_per_eV_per_atom_of_its_element": {"Rh 4d": 0.36, "Zn 3d": 0.009, "B 2p": 0.14}}, "ground_state": {"method": "r²SCAN", "program": "our DFT code", "energy_above_hull_meV_per_atom": 47, "magnetic_order": "none"}, "notes_on_the_results": {"notes": ["Within 1.5 eV of the Fermi level the density of states, per eV and atom and averaged over about 0.1 eV, is highest (0.81) at −1.10 eV. Within 1.5 eV of the Fermi level it is lowest (0.21) at +0.65 eV."]}, "run_times": {"this_property": ["Our DFT code, r²SCAN single point with density of states (16 atoms, 507 k-points, 1,656-point k-mesh for the density of states): 70 s on 16 vCPUs (Intel Xeon)."]}}